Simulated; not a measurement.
{"formula": "CeCoGe2", "space_group": "Cmcm", "property": "altermagnetism and spin splitting", "method": {"name": "r²SCAN", "program": "dft", "known_error": "Its classing of a given order agreed with a second analysis for all 137 antiferromagnets in our tests, so it is as sure as the calculated order and structure."}, "notes": ["The remaining notes are on the crystal's structure and ground state.", "r²SCAN leaves the 4f electron of trivalent Ce at the Fermi level, which can make an insulator a metal. A partly filled 4f shell has several states in r²SCAN, and a calculation can end in one that is up to 0.1 eV per atom above the lowest.", "r²SCAN can give a metal moments that are too large, or that the real one lacks, and can choose the wrong order."], "caution": "The crystal's structure or ground state is in some doubt; see the notes after the results.", "values": {"is_altermagnet": false, "largest_spin_moment_within_a_sphere_μB": 0.84}, "structure": {"cell": {"a": 4.22, "b": 16.799, "c": 4.18}, "sites": [["Ce", "4c", 0, 0.1103, 0.25], ["Co", "4c", 0, 0.3197, 0.25], ["Ge", "4c", 0, 0.4564, 0.25], ["Ge", "4c", 0, 0.7501, 0.25]], "relaxed_in": "r²SCAN", "starting_structure": "a calculated one from the Materials Project"}, "ground_state": {"method": "r²SCAN", "program": "dft", "energy_above_hull_meV_per_atom": 0, "magnetic_order": "antiferromagnetic"}, "notes_on_the_results": {"notes": ["In the calculated order, Co spins are opposed in half of the Co–Co pairs at 3.78 Å and in all at 4.18 Å. In the calculated order, Ce spins are opposed in all of the Ce–Ce pairs at 4.18 Å and in all at 4.22 Å. The real crystal's pattern can be another.", "It isn't an altermagnet, since a translation takes one spin's atoms to the other's, which makes the two spins' bands the same at every k-point. None of the orders that were searched is one.", "The remaining notes are on the crystal's structure and ground state.", "In its magnetic order, a distortion strains the crystal by up to 0.3% and shifts atoms by up to 0.02 Å, which is averaged out in the structure that is given."]}}